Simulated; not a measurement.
{"formula": "Al2TiBr8", "space_group": "C2/c", "property": "electric field gradients and quadrupole couplings", "method": {"name": "r²SCAN+U+rVV10 (U = 1.4 eV on Ti)", "program": "dft", "known_error": "In our tests on 74 crystals, none a known magnet or with a U, 83 quadrupole couplings lay typically 10% from the measured ones, but small ones can be far off, and in four salts with nearly degenerate d orbitals Fe's Mössbauer splittings were mostly 1.6 to 3 times too large."}, "notes": ["The gradients are for atoms at rest. Vzz is the tensor's principal value of largest size. A coupling is the size of eQVzz/h, for the isotope's tabulated quadrupole moment Q (Stone, IAEA, INDC(NDS)-0833, 2021). A site's number counts its element's sites in the structure's order.", "The gradients are those of the magnetic state, whose order, uneven filling of the orbitals or slight distortion can give a site a gradient or an asymmetry that the structure's symmetry forbids. Where it makes a site's atoms differ, the largest is given. An NQR line leaves out the hyperfine field of that order, which would split it.", "The remaining notes are on the crystal's structure and ground state.", "In our tests on five chlorides and bromides, the gap in r²SCAN with a U was up to 1.5 eV too narrow.", "r²SCAN+U+rVV10 can choose the wrong magnetic order, or give one to a crystal that really has none."], "caution": "Some of these results are doubtful; see the notes after them.", "values": {"sites": {"Al": {"Vzz_1e21_V_per_m2": -1.41, "asymmetry": 0.29, "isotope": "27Al", "quadrupole_coupling_size_MHz": 5.0, "highest_NQR_line_MHz": 1.48}, "Ti": {"Vzz_1e21_V_per_m2": 4.46, "asymmetry": 0.47, "isotope": "49Ti", "quadrupole_coupling_size_MHz": 26.7, "highest_NQR_line_MHz": 5.58}, "Br1": {"Vzz_1e21_V_per_m2": 23.1, "asymmetry": 0.96, "Vzz_axis": "towards a neighbouring Al", "isotope": "79Br", "quadrupole_coupling_size_MHz": 173, "highest_NQR_line_MHz": 98.8}, "Br2": {"Vzz_1e21_V_per_m2": 27.2, "asymmetry": 0.44, "Vzz_axis": "towards a neighbouring Al", "isotope": "79Br", "quadrupole_coupling_size_MHz": 203, "highest_NQR_line_MHz": 105}, "Br3": {"Vzz_1e21_V_per_m2": 22.8, "asymmetry": 0.92, "Vzz_axis": "towards a neighbouring Al", "isotope": "79Br", "quadrupole_coupling_size_MHz": 170, "highest_NQR_line_MHz": 96.3}, "Br4": {"Vzz_1e21_V_per_m2": 30.9, "asymmetry": 0.06, "Vzz_axis": "towards a neighbouring Al", "isotope": "79Br", "quadrupole_coupling_size_MHz": 231, "highest_NQR_line_MHz": 115}}}, "structure": {"cell": {"a": 18.126, "b": 7.93, "c": 12.481, "beta": 131.56}, "sites": [["Al", "8f", 0.0896, 0.2552, 0.0332], ["Ti", "4e", 0, 1.0095, 0.25], ["Br", "8f", 0.0709, 0.2396, 0.6887], ["Br", "8f", 0.0896, 0.2594, 0.2209], ["Br", "8f", 0.1597, 0.0066, 0.0347], ["Br", "8f", 0.1692, 0.4878, 0.0515]], "relaxed_in": "r²SCAN+U+rVV10 (U = 1.4 eV on Ti)", "starting_structure": "a calculated one from the Materials Project"}, "ground_state": {"method": "r²SCAN+U+rVV10", "program": "dft", "energy_above_hull_meV_per_atom": 0, "magnetic_order": "antiferromagnetic"}, "notes_on_the_results": {"notes": ["By Löwdin's projections, Br1's p orbital along the axis of Vzz holds 1.64 electrons, and the two across it 1.86 each on average; Br2's p orbital along the axis of Vzz holds 1.63 electrons, and the two across it 1.88 each on average; Br4's p orbital along the axis of Vzz holds 1.62 electrons, and the two across it 1.90 each on average. These counts move charge from anions to cations, so they compare only between sites with like neighbours, and to about 0.03 electron. In our tests such counts followed large changes of a gradient, but not always those of about 10%.", "Where the asymmetry is near 1, Vzz's sign and axis say little.", "The remaining notes are on the crystal's structure and ground state.", "The electrons with a U may settle in several states, and this is the lowest that a search found in this cell."]}, "run_times": {"this_property": ["r²SCAN+U+rVV10 single point with electric field gradients (22 atoms, 60 k-points, spin-polarised): 95 s on 16 vCPUs (AMD EPYC).", "r²SCAN+U+rVV10 single point (22 atoms, 60 k-points, spin-polarised): 97 s on 16 vCPUs (AMD EPYC).", "Together these used 51 vCPU-minutes."]}}